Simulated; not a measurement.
{"formula": "ZrRhSb", "space_group": "F-43m", "property": "point defect", "of": {"defect": "O on Sb's site"}, "method": {"name": "r²SCAN supercell at one k-point, searched from several starting structures in PBEsol, corrected for its size, and set against HSE06's band edges", "program": "VASP 6.6.1, with our DFT code for the band edges and the permittivity, and pydefect 0.10.1 for the correction"}, "notes": ["O₂ is taken as no richer than at 1000 K and 1 bar, and all else is at 0 K.", "The remaining notes are on the crystal's structure and ground state.", "The gap in r²SCAN is typically 20 to 30% too narrow, by our tests."], "caution": "Some of these results are doubtful; see the notes after them.", "values": {"host_band_gap_eV": 1.54, "stable_charges": [0, -1, -2, -3], "further_charges_may_be_stable": true, "transition_levels": [{"charges": "0/-1", "above_valence_band_eV": 0.72, "below_conduction_band_eV": 0.82}, {"charges": "-1/-2", "above_valence_band_eV": 0.94, "below_conduction_band_eV": 0.6}, {"charges": "-2/-3", "above_valence_band_eV": 1.2, "below_conduction_band_eV": 0.34}], "formation_energy_with_fermi_level_at_valence_band_top_eV": {"+1": 5.7, "0": 5.42, "-1": 6.14, "-2": 7.08, "-3": 8.27}, "formation_energy_with_fermi_level_in_mid_gap_eV": 5.37, "growth_for_these_energies": {"favours_the_defect": "most", "chemical_potentials_from_elements_at_0_K_eV": {"O": -4.96, "Sb": -1.5}, "in_equilibrium_with": ["solid Zr₂Rh₅Sb (structure by analogy)", "solid ZrO₂ from the Materials Project", "solid Zr₃Rh₅ from the Materials Project"]}, "unpaired_electrons": {"0": 1, "-1": null, "-2": 1, "-3": null}, "capture_of_a_carrier": {"charge_before": 0, "captures": "electron", "zero_phonon_line_eV": 0.82, "relaxation_energy_eV": 0.06, "mean_phonon_energy_meV": null, "huang_rhys_factor": null, "classical_barrier_to_nonradiative_capture_eV": null, "emission_peak_if_radiative_eV": 0.76, "emission_width_at_300_K_eV": 0.13}}, "structure": {"cell": {"a": 6.296}, "sites": [["Zr", "4a", 0, 0, 0], ["Rh", "4c", 0.25, 0.25, 0.25], ["Sb", "4b", 0.5, 0.5, 0.5]], "relaxed_in": "r²SCAN", "starting_structure": "a calculated one from the Materials Project"}, "ground_state": {"method": "r²SCAN", "program": "our DFT code", "energy_above_hull_meV_per_atom": 0, "magnetic_order": "none"}, "notes_on_the_results": {"notes": ["Charges from +1 to −3 were calculated, in a supercell of 48 atoms whose images lie 10.9 Å apart. There, at one mean-value k-point, away from Γ, VASP relaxed 23 defect structures with PBEsol, and then, with r²SCAN, the best at each charge that the defect held. A relaxation stops, often at its first step in the second functional, once it is predicted to gain under 4 meV more in the first or 8 meV in the second, and that gain is counted. One that runs out of steps may have up to 50 meV left. The size correction (after Kumagai and Oba) uses a static permittivity of 22.", "Aligned by the mean electrostatic potential, HSE06's valence-band top lies 0.20 eV below r²SCAN's, and its conduction-band bottom 0.01 eV above r²SCAN's, whose gap is 1.32 eV with the supercell's settings. These values leave out spin–orbit coupling, which narrows the ground state's gap by 0.05 eV. Unless it is said below, a deep level stays put while those edges move, so its depth changes by that edge's shift.", "No positive state was found to be stable in the gap (though the crossing (+1/0) lies only 0.28 eV inside the valence band).", "At a charge of 0, with one unpaired electron and 73% of the atoms' spin on four Zr and one O, it has 3 Zr at 2.12 to 3.17 Å and 1 Rh at 2.22 Å, where Sb had 4 Rh at 2.73 Å and 6 Zr at 3.15 Å (of which 3 Zr are now 3.76 to 4.33 Å away and 3 Rh are now 3.06 to 4.17 Å away), and lies 1.5 Å off the site. At a charge of −1, it has 3 Zr at 2.09 to 3.17 Å and 1 Rh at 2.21 Å, where Sb had 4 Rh at 2.73 Å and 6 Zr at 3.15 Å (of which 3 Zr are now 3.83 to 4.41 Å away and 3 Rh are now 3.11 to 4.27 Å away), and lies 1.6 Å off the site. At a charge of −2, with one unpaired electron, it has 3 Zr at 2.07 to 3.08 Å and 1 Rh at 2.20 Å, where Sb had 4 Rh at 2.73 Å and 6 Zr at 3.15 Å (of which 3 Zr are now 3.84 to 4.41 Å away and 3 Rh are now 3.15 to 4.29 Å away), and lies 1.6 Å off the site. At a charge of −3, it has 3 Zr at 2.06 to 2.99 Å and 1 Rh at 2.20 Å, where Sb had 4 Rh at 2.73 Å and 6 Zr at 3.15 Å (of which 3 Zr are now 3.85 to 4.42 Å away and 3 Rh are now 3.18 to 4.30 Å away), and lies 1.6 Å off the site.", "At a charge of 0 the defect can capture an electron from the conduction-band bottom, which frees 0.82 eV. The atoms then move, by 0.8 amu^½ Å in mass-weighted distance, and give 0.06 eV to phonons, so the emission peaks at 0.76 eV. Of that relaxation, 0.03 eV is the correction for the cell's size, mostly for the ions' polarisation beyond it. The motion and its forces are only those within the cell. They relax too little within the cell for the phonons' energy to be told from noise, but by a classical estimate the band is 0.13 eV wide at half its height at 300 K. As it came, that energy is 27 meV, for a Huang–Rhys factor of 2.3, which is only for information. The two states' parabolas cross 2.4 eV up, which is the classical barrier to capture without light. Any error in HSE06's gap passes into these energies. With so little relaxation the barrier can't be told from noise either. In our tests in GaN, this method's emission peaks were 0.15 to 0.9 eV too low.", "The spin isn't settled, since with two unpaired electrons the charge of −1 lies only about 0.09 eV higher than with none; and with two unpaired electrons the charge of −3 lies only about 0.15 eV higher than with none.", "The charge +1 would be stable if its energy weren't taken to move with the valence-band top from r²SCAN to HSE06. In our runs HSE06 gave about two thirds of such defects a positive charge, so any level near that band may be wrong, and +1 may be stable.", "At a charge of +1, where it isn't stable, the last carriers may be the band's own, which only so small a cell holds near the defect. The charge −1 is stable by only 0.11 eV, which is within this method's error, so it may not be stable at all. Each charge's spin was chosen at a k-point that splits degenerate levels, and in PBEsol unless another came close there, so a higher one may be the true one. Only the nearest neighbours are listed, so longer bonds may be left out."], "on_the_method": {"known_error": "Twenty donors' levels were 0.15 eV from measured ones on average, but the seven deeper than 0.1 eV were 0.4 off and the worst 1.4; formation energies were 0.5 eV off for Schottky and Frenkel pairs, nearly all in halides, and a like calculation of neutral oxygen vacancies was 0.8 eV off."}}, "run_times": {"this_property": ["Our DFT code, r²SCAN single point (3 atoms, 5×5×5 k-mesh): 5 s on 4 vCPUs (Intel Xeon).", "Our DFT code, HSE06 single point with band energies (3 atoms, 6×6×6 k-mesh, bands at 3 k-points): 20 s on 16 vCPUs (Intel Xeon).", "Our DFT code, r²SCAN single point with band energies (3 atoms, 7×7×7 k-mesh, bands at 4 k-points): 7 s on 4 vCPUs (Intel Xeon).", "Our DFT code, r²SCAN DFPT Γ-point phonons, permittivity and Born charges with their ground state (3 atoms, 6×6×6 k-mesh, further k-points of its own for the field's response): 19 s on 4 vCPUs (AMD EPYC).", "pydefect, finite-size charge corrections, 28 runs: 2 to 3 s each on 4 vCPUs (AMD EPYC), summing to 64 s.", "Its runs, timed or not, include those on the perfect crystal, and any on an element, but not those behind its hull of competing phases."]}}